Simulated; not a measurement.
{"formula": "TaFeSb", "space_group": "F-43m", "property": "lattice thermal conductivity", "of": {"temperature_K": 600}, "method": {"name": "the phonons' Boltzmann equation with three-phonon, four-phonon and isotope scattering, and wave-like tunnelling between branches, on forces from r²SCAN", "program": "The DFT code, phono3py 4.13 and FourPhonon 1.3, with our own scripts for the force constants", "known_error": "In our test of r²SCAN near 300 K on 44 crystals that are bonded in three dimensions, it lay typically 13% above single crystals' measured values and 50% above polycrystals', and one in ten was off by a factor of 2."}, "notes": ["The conductivity is a mean over directions, for the perfect lattice as it is at 0 K, whether or not that survives to this temperature.", "The force constants were fitted to the forces in 78 randomly displaced supercells, with Born charges found by perturbation theory with r²SCAN.", "The strongest bonds set the cubic forces' share, which says little of a loosely held atom.", "The carriers' medians are weighted by the heat that each mode carries, and that of the free path needn't be the product of the other two. These medians follow whichever modes still carry the heat, so more scattering can raise them.", "Branches are counted from the lowest at each wavevector.", "The phonons' mesh has 4,913 wavevectors, and a listed mode's share of the heat is that of all its equivalent wavevectors together. The modes nearest Γ also stand for the longer waves that the mesh misses, so their shares, and those of the lowest frequencies, depend on the mesh.", "Tunnelling between branches is in the conductivity, and is left out of the shares of the heat and of the medians.", "The grains' walls are taken to scatter every phonon.", "The crystal is taken as perfectly ordered, and any mixing of its elements on one kind of site, as in a solid solution, would usually lower the conductivity, and greatly if their masses differ widely.", "Wavevectors q are in the reciprocal axes of the conventional cell.", "The values leave out spin–orbit coupling."], "caution": "The crystal's structure or ground state is in some doubt; see the notes after the results.", "values": {"conductivity_W_per_m_K": 15, "isotopically_pure_conductivity_W_per_m_K": 15, "conductivity_in_100_nm_grains_W_per_m_K": 9.9, "frequency_below_which_heat_is_carried_in_100_nm_grains_cm-1": {"50%": 106, "90%": 180}, "percent_of_heat_by_the_lowest_three_branches_in_100_nm_grains": 83, "lattice_thermal_diffusivity_mm2_per_s": 6.3, "isochoric_heat_capacity_MJ_per_m3_K": 2.35, "heat_carriers": {"median_free_path_nm": 30, "median_speed_km_per_s": 2.8, "median_lifetime_ps": 10, "percent_of_heat_capacity_that_carries_half_the_heat": 3.8}, "frequency_below_which_heat_is_carried_cm-1": {"50%": 95, "90%": 171}, "percent_of_heat_by_frequency_cm-1": {"0 to 20": 5, "20 to 40": 14, "40 to 60": 12, "60 to 80": 10, "80 to 100": 14, "100 to 120": 21, "120 to 140": 10, "140 to 160": 2, "160 to 180": 5, "180 to 200": 4, "over 200": 3}, "percent_of_heat_by_branch": {"1": 23, "2": 31, "3": 34, "4": 6, "5": 3, "6": 2, "7 to 9": 2}, "modes_that_carry_the_most_heat": [{"branch": 3, "at": "q = (1/17, 1/17, 1/17)", "equivalent_wavevectors": 8, "frequency_cm-1": 29, "speed_km_per_s": 5.1, "lifetime_ps": 140, "percent_of_heat": 6.0}, {"branch": 3, "at": "q = (3/17, 1/17, 1/17)", "equivalent_wavevectors": 24, "frequency_cm-1": 58, "speed_km_per_s": 5.2, "lifetime_ps": 24, "percent_of_heat": 2.2}, {"branch": 3, "at": "q = (2/17, 0, 0)", "equivalent_wavevectors": 6, "frequency_cm-1": 37, "speed_km_per_s": 5.5, "lifetime_ps": 58, "percent_of_heat": 1.9}, {"branch": 1, "at": "q = (2/17, 0, 0)", "equivalent_wavevectors": 6, "frequency_cm-1": 18, "speed_km_per_s": 2.7, "lifetime_ps": 180, "percent_of_heat": 1.4}, {"branch": 2, "at": "q = (2/17, 0, 0)", "equivalent_wavevectors": 6, "frequency_cm-1": 18, "speed_km_per_s": 2.7, "lifetime_ps": 180, "percent_of_heat": 1.4}, {"branch": 1, "at": "q = (2/17, 2/17, 0)", "equivalent_wavevectors": 12, "frequency_cm-1": 26, "speed_km_per_s": 2.8, "lifetime_ps": 100, "percent_of_heat": 1.4}, {"branch": 3, "at": "q = (2/17, 2/17, 0)", "equivalent_wavevectors": 12, "frequency_cm-1": 48, "speed_km_per_s": 5.0, "lifetime_ps": 30, "percent_of_heat": 1.4}, {"branch": 3, "at": "q = (5/17, 3/17, 1/17)", "equivalent_wavevectors": 48, "frequency_cm-1": 99, "speed_km_per_s": 4.5, "lifetime_ps": 12, "percent_of_heat": 1.4}], "heat_capacity_weighted_anharmonic_linewidth_percent_of_frequency": 0.88, "cubic_forces_at_classical_thermal_displacements_percent_of_harmonic": 15, "four_phonon_percent_of_heat_carrying_phonons_scattering": 6, "tunnelling_percent_of_conductivity": 1}, "structure": {"cell": {"a": 5.914}, "sites": [["Ta", "4a", 0, 0, 0], ["Fe", "4c", 0.25, 0.25, 0.25], ["Sb", "4b", 0.5, 0.5, 0.5]], "relaxed_in": "r²SCAN", "starting_structure": "a calculated one from the Alexandria database"}, "ground_state": {"method": "r²SCAN", "program": "dft", "energy_above_hull_meV_per_atom": 0, "magnetic_order": "none"}, "notes_on_the_results": {"notes": ["The conductivity would be 7% higher without four-phonon scattering, and 2% lower in the relaxation-time approximation.", "Our own correction for the longest sound waves, which phono3py's mesh samples poorly, gives 6% of the conductivity.", "By the fitted force constants, the lowest optical mode at Γ is 183 cm⁻¹, with 51% of its kinetic energy on Sb and 46% on Ta; and the lowest mode of the waves that double the cell, at X, is 100 cm⁻¹, moving the atoms mostly along the wavevector, with 64% of its kinetic energy on Ta and 36% on Sb. A mode can be low because its atoms are heavy, so these shares needn't show which atom is held most loosely.", "A separate calculation of its harmonic spectrum, by frozen waves, found no imaginary mode at its own wavevectors.", "The remaining notes are on the crystal's structure and ground state.", "Without spin–orbit coupling, a narrow gap in r²SCAN of a compound of Sb, Te, Hg or Tl can be too wide as well as too narrow."]}, "run_times": {"this_property": ["Drawing of randomly displaced supercells: 1 s on 4 vCPUs (AMD EPYC).", "r²SCAN single point, 78 runs: from 14 s (18 atoms, 18 k-points) to 39 s (30 atoms, 18 k-points) on 4 vCPUs (AMD EPYC), summing to 34 min.", "r²SCAN single point, 4 runs (30 atoms): from 20 s to 27 s (both of those: 36 k-points) on 16 vCPUs (AMD EPYC), summing to 98 s.", "r²SCAN DFPT permittivity and Born charges with their ground state (3 atoms, 7×7×7 k-mesh, further k-points of its own for the field's response): 11 s on 4 vCPUs (AMD EPYC).", "phono3py and FourPhonon, phonon Boltzmann transport with three-phonon scattering and randomly sampled four-phonon processes, after a fit of force constants to given forces (3 atoms, 4,913 three-phonon q-points): 86 s on 16 vCPUs (Intel Xeon).", "Together these used 3.1 vCPU-hours."]}}